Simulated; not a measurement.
{"formula": "Sr6Ag3N", "space_group": "P2_1/c", "property": "orbital make-up of the electronic states", "method": {"name": "r²SCAN, with Löwdin's projections of the states", "program": "our DFT code", "known_error": "In our tests on 61 crystals, our DFT code and VASP agreed within 0.05 eV on a centre and 1 point on a share nine times in ten, but another choice of orbitals often changes a share by 10 to 60% of itself, and typically moves a centre by 0.1 eV, or by 0.3 for an early metal's d and 0.7 for a metal's p."}, "notes": ["Our DFT code projects the states on free atoms' orbitals, made orthogonal by Löwdin's method, and our own script averages over energy, so counts and shares are approximate.", "A shell's centre is the mean energy of the middle 80% of its filled states, over all its element's atoms, and its marks are the means around their 10% and 90% points. Its count includes its share of the bonds, so a formally empty shell has one too.", "What a shell has below the lowest energy that is counted, as in the 2s bands of N, O and F, is left out, so its count can be short.", "Energies are from the Fermi level, and states are counted down to −12 eV. A shell may have gaps between its marks, so its centre is a mean and needn't be a level. Weight in a distant band can pull a mark far out, and the centre too.", "Densities of states are of both spins, and are converged to about 5%, except beside narrow peaks and in dips. Those at the Fermi level are averaged over about 0.1 eV, so beside a steep edge they take in its tail.", "The rest of the states lies in shells that aren't named, such as most elements' outer s, or in no orbital, as between the atoms. Most metals' empty p shells aren't projected on, so their neighbours' counts and shares take in part of that weight.", "The empty d shell of Sr is projected on for the shares, and not for the counts.", "The d shell of Sr is wide enough to take in part of the neighbours' states, so its weight at the Fermi level can be too high."], "values": {"filled_shells": {"Ag 4d": {"electrons_per_atom": 9.9, "centre_eV": -4.93, "lower_mark_eV": -5.1, "upper_mark_eV": -4.8}, "N 2p": {"electrons_per_atom": 4.9, "centre_eV": -2.07, "lower_mark_eV": -2.5, "upper_mark_eV": -1.2}}, "states_at_the_fermi_level_per_eV_per_atom": 0.47, "mean_states_per_eV_per_atom_in_ranges_from_the_fermi_level": {"−1.5 to 0 eV": 0.4, "−0.3 to 0 eV": 0.58, "0 to 0.3 eV": 0.49, "0 to 1.5 eV": 0.73}, "shares_at_the_fermi_level_percent": {"Sr 4d": 62, "N 2p": 3, "Ag 4d": 1, "the rest": 34}, "states_at_the_fermi_level_per_eV_per_atom_of_its_element": {"Sr 4d": 0.48, "Ag 4d": 0.014, "N 2p": 0.15}}, "structure": {"cell": {"a": 7.442, "b": 8.181, "c": 12.878, "beta": 122.85}, "sites": [["Sr", "4e", 0.1533, 0.1641, 0.4463], ["Sr", "4e", 0.2887, 0.7139, 0.441], ["Sr", "4e", 0.3976, 0.0333, 0.2731], ["Ag", "2a", 0, 0, 0], ["Ag", "4e", 0.2021, 0.0981, 0.7452], ["N", "2d", 0.5, 0, 0.5]], "relaxed_in": "r²SCAN", "starting_structure": "a calculated one from the Alexandria database"}, "ground_state": {"method": "r²SCAN", "program": "our DFT code", "energy_above_hull_meV_per_atom": 67, "magnetic_order": "none"}, "notes_on_the_results": {"notes": ["Within 1.5 eV of the Fermi level the density of states, per eV and atom and averaged over about 0.1 eV, is highest (0.98) at +0.80 eV. Unaveraged, it is under 0.002, as in a gap or a very light band, from about −1.72 to −1.37 eV."]}, "run_times": {"this_property": ["Our DFT code, r²SCAN single point with density of states, 2 runs (20 atoms, 100 k-points, 432-point k-mesh for the density of states): 79 s to 3.3 min each on 16 vCPUs.", "Of these, the runs added for the analysis of the shells (methods run: r²SCAN) used 53 vCPU-minutes.", "Of these, the runs added for the analysis of the Fermi level (methods run: r²SCAN) used 21 vCPU-minutes.", "A calculation may also rest on runs that weren't added for it."]}}